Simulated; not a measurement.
{"formula": "ZnSc2S4", "space_group": "Fd-3m", "property": "lattice thermal conductivity", "of": {"temperature_K": 300}, "method": {"name": "the phonons' Boltzmann equation with three-phonon, four-phonon and isotope scattering, and wave-like tunnelling between branches, on forces from r²SCAN", "program": "The DFT code, phono3py 4.13 and FourPhonon 1.3, with our own scripts for the force constants", "known_error": "In our test of r²SCAN near 300 K on 44 crystals that are bonded in three dimensions, it lay typically 13% above single crystals' measured values and 50% above polycrystals', and one in ten was off by a factor of 2."}, "notes": ["The crystal is taken as perfectly ordered, and any mixing of its elements on one kind of site, as in a solid solution, would usually lower the conductivity, and greatly if their masses differ widely.", "The conductivity is a mean over directions, for the perfect lattice as it is at 0 K, whether or not that survives to this temperature.", "The force constants were fitted to the forces in 44 randomly displaced supercells, with Born charges found by perturbation theory with r²SCAN.", "The strongest bonds set the cubic forces' share, which says little of a loosely held atom.", "The carriers' medians are weighted by the heat that each mode carries, and that of the free path needn't be the product of the other two. These medians follow whichever modes still carry the heat, so more scattering can raise them.", "Branches are counted from the lowest at each wavevector.", "The phonons' mesh has 729 wavevectors, and a listed mode's share of the heat is that of all its equivalent wavevectors together. The modes nearest Γ also stand for the longer waves that the mesh misses, so their shares, and those of the lowest frequencies, depend on the mesh.", "Tunnelling between branches is in the conductivity, and is left out of the shares of the heat and of the medians.", "The grains' walls are taken to scatter every phonon.", "Wavevectors q are in the reciprocal axes of the conventional cell."], "caution": "The crystal's structure or ground state is in some doubt; see the notes after the results.", "values": {"conductivity_W_per_m_K": 9.0, "isotopically_pure_conductivity_W_per_m_K": 9.1, "conductivity_in_100_nm_grains_W_per_m_K": 4.2, "frequency_below_which_heat_is_carried_in_100_nm_grains_cm-1": {"50%": 72, "90%": 176}, "percent_of_heat_by_the_lowest_three_branches_in_100_nm_grains": 70, "lattice_thermal_diffusivity_mm2_per_s": 5.0, "isochoric_heat_capacity_MJ_per_m3_K": 1.81, "heat_carriers": {"median_free_path_nm": 130, "median_speed_km_per_s": 3.1, "median_lifetime_ps": 42, "percent_of_heat_capacity_that_carries_half_the_heat": 0.47}, "frequency_below_which_heat_is_carried_cm-1": {"50%": 42, "90%": 131}, "percent_of_heat_by_frequency_cm-1": {"0 to 20": 10, "20 to 40": 27, "40 to 60": 25, "60 to 80": 19, "80 to 100": 6, "100 to 120": 2, "120 to 140": 2, "140 to 160": 2, "160 to 180": 2, "over 180": 5}, "percent_of_heat_by_branch": {"1": 28, "2": 33, "3": 25, "4": 1, "5": 1, "6": 1, "7 to 42": 11}, "modes_that_carry_the_most_heat": [{"branch": 3, "at": "q = (1/9, 1/9, 1/9)", "equivalent_wavevectors": 8, "frequency_cm-1": 40, "speed_km_per_s": 6.5, "lifetime_ps": 72, "percent_of_heat": 9.9}, {"branch": 1, "at": "q = (2/9, 0, 0)", "equivalent_wavevectors": 6, "frequency_cm-1": 26, "speed_km_per_s": 3.5, "lifetime_ps": 190, "percent_of_heat": 5.3}, {"branch": 2, "at": "q = (2/9, 0, 0)", "equivalent_wavevectors": 6, "frequency_cm-1": 26, "speed_km_per_s": 3.5, "lifetime_ps": 190, "percent_of_heat": 5.3}, {"branch": 2, "at": "q = (1/9, 1/9, 1/9)", "equivalent_wavevectors": 8, "frequency_cm-1": 19, "speed_km_per_s": 3.1, "lifetime_ps": 160, "percent_of_heat": 4.9}, {"branch": 1, "at": "q = (1/9, 1/9, 1/9)", "equivalent_wavevectors": 8, "frequency_cm-1": 19, "speed_km_per_s": 3.1, "lifetime_ps": 160, "percent_of_heat": 4.9}, {"branch": 2, "at": "q = (2/9, 2/9, 0)", "equivalent_wavevectors": 12, "frequency_cm-1": 36, "speed_km_per_s": 3.5, "lifetime_ps": 93, "percent_of_heat": 4.4}, {"branch": 2, "at": "q = (1/3, 1/9, 1/9)", "equivalent_wavevectors": 24, "frequency_cm-1": 40, "speed_km_per_s": 3.1, "lifetime_ps": 62, "percent_of_heat": 4.3}, {"branch": 1, "at": "q = (1/3, 1/9, 1/9)", "equivalent_wavevectors": 24, "frequency_cm-1": 38, "speed_km_per_s": 3.4, "lifetime_ps": 50, "percent_of_heat": 4.0}], "heat_capacity_weighted_anharmonic_linewidth_percent_of_frequency": 1.5, "cubic_forces_at_classical_thermal_displacements_percent_of_harmonic": 19, "four_phonon_percent_of_heat_carrying_phonons_scattering": 6, "tunnelling_percent_of_conductivity": 4}, "structure": {"origin_choice": 2, "cell": {"a": 10.491}, "sites": [["Zn", "8a", 0.125, 0.125, 0.125], ["Sc", "16d", 0.5, 0.5, 0.5], ["S", "32e", 0.2545, 0.2545, 0.2545]], "relaxed_in": "r²SCAN", "starting_structure": "a calculated one from the Materials Project"}, "ground_state": {"method": "r²SCAN", "program": "dft", "energy_above_hull_meV_per_atom": 3, "magnetic_order": "none"}, "notes_on_the_results": {"notes": ["The conductivity would be 6% higher without four-phonon scattering, and unchanged in the relaxation-time approximation.", "Our own correction for the longest sound waves, which phono3py's mesh samples poorly, gives 16% of the conductivity.", "Tunnelling isn't calculated again for the mean values without four-phonon scattering, with one isotope of each element and in grains, but is held at 0.34 W/(m K).", "By the fitted force constants, the lowest optical mode at Γ is 101 cm⁻¹, with 61% of its kinetic energy on Sc and 39% on S; and the lowest mode of the waves that double the cell, at L, is 69 cm⁻¹, moving the atoms mostly across the wavevector, with 43% of its kinetic energy on S, 38% on Sc and 19% on Zn.", "A separate calculation of its harmonic spectrum, by frozen waves, found no imaginary mode at its own wavevectors.", "The remaining notes are on the crystal's structure and ground state.", "Learned potentials relaxed some other structures of this formula and put them higher, and DFT didn't calculate them, so one may still be lower.", "At its size, the gap in r²SCAN is typically 20 to 40% too narrow, by our tests, and can be under half the real one."]}, "run_times": {"this_property": ["Drawing of randomly displaced supercells: 1 s on 4 vCPUs (Intel Xeon).", "r²SCAN single point, 48 runs: from 9 s (42 atoms, 9 k-points) to 36 s (70 atoms, 12 k-points) on 16 vCPUs (AMD EPYC), summing to 15 min.", "r²SCAN DFPT permittivity and Born charges with their ground state (14 atoms, 5×5×5 k-mesh, further k-points of its own for the field's response): 22 s on 16 vCPUs (AMD EPYC).", "phono3py and FourPhonon, phonon Boltzmann transport with three-phonon scattering and randomly sampled four-phonon processes, after a fit of force constants to given forces (14 atoms, 729 three-phonon q-points): 90 s on 16 vCPUs (Intel Xeon).", "Together these used 4.4 vCPU-hours."]}}